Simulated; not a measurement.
{"formula": "La6SiSe3S2", "space_group": "C2/m", "property": "band gap", "method": {"name": "HSE06, without phonons or spin–orbit coupling", "program": "dft", "known_error": "In our tests HSE06 closed several narrow gaps, of up to 0.3 eV, and an optical one of 0.75 eV. A zero can also be false where the real crystal has a lower symmetry."}, "notes": ["The calculation keeps the crystal's symmetry, so it could miss a gap that needs orbitals or charges to order, or atoms to pair."], "values": {"band_gap_eV": 0.0}, "structure": {"cell": {"a": 18.692, "b": 4.268, "c": 8.563, "beta": 104.11}, "sites": [["La", "4i", 0.1633, 0, 0.0901], ["La", "4i", 0.1697, 0, 0.5742], ["La", "4i", 0.4968, 0, 0.7561], ["Si", "2a", 0, 0, 0], ["Se", "2c", 0, 0, 0.5], ["Se", "4i", 0.3333, 0, 0.1693], ["S", "4i", 0.332, 0, 0.6654]], "relaxed_in": "r²SCAN+rVV10", "starting_structure": "a calculated one from the Alexandria database"}, "ground_state": {"method": "r²SCAN+rVV10", "program": "dft", "energy_above_hull_meV_per_atom": 18, "band_gap_eV": 0.0, "magnetic_order": "none"}, "run_times": {"this_property": ["HSE06 single point with band energies (12 atoms, 80 k-points, bands at 13 k-points): 42 s on 32 vCPUs (AMD EPYC)."]}}